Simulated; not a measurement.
{"formula": "AgZn2WO6", "space_group": "C2/m", "property": "refractive index and optical absorption", "method": {"name": "r²SCAN by independent particles, moved to HSE06's gap, without excitons, local fields, phonons or spin–orbit coupling", "program": "dft", "known_error": "We have no test on magnets, and in our tests on 54 other crystals with direct gaps over 1.2 eV, it missed the refractive index measured below the gap by 3% on average."}, "notes": ["The onsets share the error of HSE06's gap. We have no test on such magnets, and in our tests on 44 magnetic insulators of 3d metals HSE06 missed the measured gap by 0.7 eV on average.", "The remaining notes are on the crystal's structure and ground state.", "r²SCAN can choose the wrong magnetic order, or give one to a crystal that really has none."], "caution": "Some of these results are doubtful; see the notes after them.", "structure": {"cell": {"a": 10.207, "b": 5.415, "c": 4.979, "beta": 118.1}, "sites": [["Ag", "2a", 0, 0, 0], ["Zn", "4i", 0.2507, 0, 0.8282], ["W", "2d", 0, 0.5, 0.5], ["O", "4i", 0.3371, 0, 0.5687], ["O", "8j", 0.1002, 0.2503, 0.8169]], "relaxed_in": "r²SCAN", "starting_structure": "a calculated one from the Materials Project"}, "values": {"refractive_index_at_long_wavelengths": 2.41, "electronic_permittivity": 5.86, "refractive_index_at_589_nm": 2.03, "refractive_index_at_589_nm_by_polarisation": {"nearly perpendicular to the ac plane": 1.77, "at 43° from c": 1.77, "at 14° from a": 2.52}, "birefringence_at_long_wavelengths": 0.453, "birefringence_at_589_nm": 0.751, "abbe_number": null, "onset_of_direct_absorption_at_1_per_μm_eV": 2.01, "onset_above_band_gap_eV": 0.14, "onset_of_direct_absorption_at_10_per_μm_eV": 2.02, "direct_absorption_at_589_nm_per_μm": 28, "efficiency_of_an_ideal_solar_cell_0.5_μm_thick_by_direct_absorption_percent": 11.4}, "ground_state": {"method": "r²SCAN", "program": "dft", "energy_above_hull_meV_per_atom": 90, "magnetic_order": "antiferromagnetic"}, "notes_on_the_results": {"notes": ["Every transition is moved up by 1.21 eV, which makes the least direct gap 2.01 eV, as in HSE06. The band gap in HSE06 is 1.87 eV, and without phonons nothing is absorbed between the two.", "The transition across r²SCAN's least direct gap is weak: its Kane energy 2|p|²/m is 0.03 eV, as a mean over polarisations. No transition at that point up to 3.0 eV higher has a mean Kane energy of 1 eV. But absorption is strong just above that gap, so the transition across the least direct gap doesn't describe the edge.", "Up to 9 eV, the mean ε₂, smoothed by 0.1 eV, has peaks of 3.6 at 2.1 eV, 6.1 at 3.2 eV and 8.4 at 5.7 eV.", "Light of 589 nm lies above the direct gap, so the index there is the real part of a complex one, which we haven't tested and which can change fast with the wavelength. The mean index doesn't rise from 656 nm to 486, where it is 2.84 and 2.64, so it has no Abbe number.", "The mean indices, the absorption, its onsets and the efficiency are from n and k averaged over the three principal polarisations, whose permittivities are the eigenvalues of the complex tensor. The electronic permittivity is the mean of those eigenvalues in the static limit, and so needn't be the mean index squared. At 589 nm the three polarisations have indices of 1.77, 2.05 and 2.28, and coefficients 4πk/λ of 61, 15 and 7.7 per μm. The principal polarisations aren't all linear here, so their indices differ from those of linear ones, which give the birefringence. Where the polarisations differ much, a real film or powder can be far from their mean, depending on its grains' size and orientation. Strong transitions at lower photon energies push at least one polarisation's ε₁ near or below zero there. Local fields and those transitions' lifetimes would move and weaken that resonance, so the values at this wavelength are only rough.", "Sunlight (AM1.5G) offers 17.8 mA/cm² above the band gap of 1.87 eV, of which a film 500 nm thick on a mirror, with no reflection at its front, absorbs 8.0 by direct transitions. With only the radiative loss of a perfect absorber with that gap, a film's efficiency would be 11.4%. That is as uncertain as the absorption near the edge.", "The shift exceeds the gap that it corrects, so the strength of the absorption near the edge is uncertain. Where that absorption is strong, the index is uncertain too, even at long wavelengths. In a magnet one shift for all transitions is crude, and those within an ion's own shell, which colour many such crystals, are missing. If p, d or f levels of W form a band edge, spin–orbit coupling mixes them, which can brighten a weak or forbidden transition, though not one that parity forbids.", "The remaining notes are on the crystal's structure and ground state.", "Learned potentials relaxed some other structures of this formula and put them higher, and DFT didn't calculate them, so one may still be lower.", "Without a U, the gap in r²SCAN of a compound with moments on an open d shell can be several times too narrow."]}, "run_times": {"this_property": ["HSE06 single point with band energies (20 atoms, 32 k-points, bands at 8 k-points, spin-polarised): 49 s on 16 vCPUs (AMD EPYC).", "r²SCAN single point with independent-particle optics (20 atoms, 192 k-points, 158 bands, k·p interpolation between the k-points, spin-polarised): 1.7 min on 16 vCPUs (AMD EPYC).", "r²SCAN single point with independent-particle optics (20 atoms, 192 k-points, 1 k-point for the optics, 36 empty bands, spin-polarised): 81 s on 16 vCPUs (AMD EPYC).", "Together these used 62 vCPU-minutes."]}}